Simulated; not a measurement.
{"formula": "Ca2Ni3Ge5", "space_group": "Ibam", "property": "relaxed structure and formation energy", "method": {"name": "r²SCAN", "program": "dft", "known_error": "On alloys and other crystals with few anions or none in our tests, it missed measured formation enthalpies by 0.05 eV per atom and volumes by 1.5% on average. Its competing phases and elements may have used any of our builds. Put on one zero, their energies agreed within 0.13 meV per atom in nine of ten, but about one magnetic run in fifty ended in another state."}, "notes": ["A learned potential took the relaxation's first steps, and DFT finished it. No distortion of lower symmetry was looked for, except any that an order of spins or orbitals brings, so the crystal may be unstable against one.", "The hull is built from a list of measured and predicted phases of these elements, in the same method. Most of those were relaxed by a learned potential and then loosely by DFT, which in a few left the potential's cell as it was.", "In our tests the cohesive energies of 22 transition metals missed by 0.4 eV per atom on average, and a compound carries its elements' errors in proportion.", "The states at the Fermi level are averaged over about 0.1 eV.", "A label such as Ni1 counts that element's sites, in the structure's order.", "The formation energy is relative to fcc Ca, ferromagnetic fcc Ni and diamond Ge.", "Our list of phases has no other structure of this formula, so none was compared."], "structure": {"cell": {"a": 9.87, "b": 11.619, "c": 5.811}, "sites": [["Ca", "8j", 0.2356, 0.3646, 0], ["Ni", "4a", 0, 0, 0.25], ["Ni", "8j", 0.1095, 0.635, 0], ["Ge", "4b", 0.5, 0, 0.25], ["Ge", "8g", 0, 0.2317, 0.25], ["Ge", "8j", 0.1574, 0.0989, 0]], "relaxed_in": "r²SCAN", "before_relaxation": {"source": "a guess, made by putting other elements into another crystal's structure, and relaxing or resizing it with learned potentials", "space_group": "Ibam", "cell": {"a": 9.86, "b": 11.657, "c": 5.829}, "sites": [["Ca", "8j", 0.2375, 0.3654, 0], ["Ni", "4a", 0, 0, 0.25], ["Ni", "8j", 0.1111, 0.6337, 0], ["Ge", "4b", 0.5, 0, 0.25], ["Ge", "8g", 0, 0.235, 0.25], ["Ge", "8j", 0.1551, 0.1, 0]]}}, "values": {"formation_energy_eV_per_atom": -0.508, "energy_above_hull_meV_per_atom": 0, "cohesive_energy_eV_per_atom": 4.26, "band_gap_eV": 0.0, "states_at_fermi_level_per_eV_per_atom": 0.34, "unenhanced_sommerfeld_coefficient_mJ_per_K2_per_mol_of_atoms": 0.81, "density_g_per_cm3": 6.17, "volume_Å3_per_atom": 16.66, "magnetic_order": "none", "dimensions_of_bonding": 3, "is_polar": false, "nearest_neighbours_Å": {"Ni–Ge": 2.34, "Ca–Ge": 2.92}, "neighbours": {"Ca": "10 Ge at 2.92 to 3.19 Å and 7 Ni at 3.08 to 3.41 Å", "Ni1": "6 Ge (4 at 2.42 and 2 at 2.69 Å), 2 Ni at 2.91 Å and 4 Ca at 3.38 Å", "Ni2": "5 Ge (1 at 2.34, 2 at 2.38 and 2 at 2.40 Å) and 3 Ca (1 at 3.08 and 2 at 3.16 Å)", "Ge1": "4 Ni at 2.40 Å, 4 Ge (2 at 2.91 and 2 at 3.12 Å) and 4 Ca at 3.16 Å", "Ge2": "3 Ni (2 at 2.38 and 1 at 2.69 Å), 4 Ge (2 at 2.63 and 2 at 2.91 Å) and 4 Ca (2 at 3.15 and 2 at 3.19 Å) [1 more Ge at 3.12 Å]", "Ge3": "3 Ni (1 at 2.34 and 2 at 2.42 Å), 2 Ge at 2.63 Å and 4 Ca (1 at 2.92, 2 at 3.12 and 1 at 3.18 Å)"}, "shortest_distances_of_other_pairs_Å": {"Ca–Ca": 3.95}, "lowest_mixture_of_other_formulas": [{"formula": "CaNiGe2", "space_group": "Cmcm", "share_of_atoms": 0.8, "formation_energy_eV_per_atom": -0.57, "structure_is_from": "the Materials Project"}, {"formula": "NiGe", "space_group": "Pnma", "share_of_atoms": 0.2, "formation_energy_eV_per_atom": -0.263, "structure_is_from": "the Materials Project"}], "energy_above_that_mixture_meV_per_atom": 0}, "notes_on_the_results": {"notes": ["The relaxed crystal is itself among the listed phases, one built by analogy with a form of Ce₂Ni₃Ge₅.", "No lower state came from starting with parallel or opposed spins."]}, "run_times": {"relaxation_and_ground_state": ["The learned potential PET-OMat, first guess at the structure, which DFT may not use (20 atoms): 9 s on 4 vCPUs (Intel Xeon).", "r²SCAN single point, 3 runs (20 atoms): from 24 s (96 k-points, light settings) to 26 s (144 k-points, light settings) on 4 vCPUs, summing to 75 s.", "r²SCAN single point, 9 runs: from 9 s (20 atoms, 96 k-points, spin-polarised, light settings) to 2.1 min (40 atoms, 72 k-points, spin-polarised, light settings) on 16 vCPUs, summing to 4.2 min.", "r²SCAN relaxation, 2 runs (20 atoms, 5 steps): 14 s (144 k-points) and 28 s (288 k-points) on 16 vCPUs (AMD EPYC).", "r²SCAN single point with band energies (20 atoms, 144 k-points, bands at 139 k-points): 20 s on 16 vCPUs (AMD EPYC).", "Together these used 89 vCPU-minutes."]}}